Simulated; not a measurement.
{"subject": "Diffusion of one Cr adatom on bare anatase TiO₂(101)", "series": ["Adatoms on bare anatase TiO₂(101), in which the adatom changes", "Cr adatoms on bare faces of compounds and semiconductors, in which the substrate changes"], "substrate": "The cell has Ti₄₈O₉₆ and one adatom, in 11.33 × 10.25 Å at 90°, and is 28.3 Å high. The slab was cut from the bulk crystal, with 4 corrugated layers, of which the lowest is held. Its back is bare. Its lattice constants are r²SCAN+rVV10's. The clean slab was relaxed in each semilocal method, also from one random shake, which found nothing lower by over 0.02 eV.", "method": {"r²SCAN+rVV10": "Plane-wave PAW in the DFT code, with a cutoff of 570 eV (the middle of a smooth one), 2 × 2 k-points shifted off Γ, Gaussian smearing of 0.01 eV extrapolated to zero, and a dipole correction. Spin is collinear, with a free moment. Each site and saddle is converged to 0.03 eV/Å on DFT's own forces, and each saddle's DFT curvature along its path is negative or nearly zero, unless a doubt says otherwise. Forces had an SCF tolerance of 1e-6 eV an atom, which is looser than the default. Each energy had the default, and the program's search for lower electronic states.", "rev-vdW-DF2": "Converged in the same way in the same cell, with a cutoff of 510 eV. Its points began at r²SCAN+rVV10's, and it had no search of its own for other sites or paths.", "PBEsol": "Converged in the same way in the same cell, with a cutoff of 510 eV. Its points began at r²SCAN+rVV10's, and it had no search of its own for other sites or paths.", "HSE06+D3(BJ)": "Single points on r²SCAN+rVV10's structures, at 510 eV, with the search for lower electronic states. D3 has its published weights, under which its coefficients can jump along a path, so the barriers are HSE06's without it. Only each route's highest saddle was repeated.", "search": "The learned potential PET-OMat-S v1.0.0, corrected to this case's 152 r²SCAN+rVV10 points, proposed the structures. From 14 unlike places it found 2 sites and traced 3 paths between sites. Exchange with the surface's atoms isn't covered. Every energy here is DFT's, but which sites a saddle joins, and the stability of each point in other directions, rest on that corrected potential. Further rounds let routes stop at minima beneath the surface that lie above the lowest site, but DFT converged no lower route, so the sites and routes are the earlier rounds'.", "left_out": "The energies have no zero-point or thermal part, and no spin–orbit coupling. The cell is neutral, and the surface has no defects but those named."}, "known_errors": ["Against 87 measured barriers on flat faces, mostly of metals, r²SCAN+rVV10's median error is 26% (0.08 eV), more often too high than too low, which misses our mark of 20%. Between cases that share an adatom or a substrate and differ by over 0.1 eV, it has the right order in 169 of 186 pairs, with a mean error of 47% of the mean difference. The measurements have errors too, and those of different laboratories sometimes differ severalfold. Only 9 of them aren't on metals (Ge(001), Si(001), TiO2(110), graphene), and there the median error is 31% (0.09 eV), or 26% in PBEsol.", "Against 26 measured adsorption energies of metal atoms, nearly all on metals, r²SCAN+rVV10's median error is 26% (0.53 eV; always guessing the measured median gives 15%), and it binds too strongly in 21. That misses our mark of 10%.", "A harder search from other starts, begun on another potential, was made for 19 random cases of this sort (4 slower ones, on the less symmetric faces above all, had not ended, and may do worse). It changed 1 of 18 barriers by over 0.03 eV (+0.12 eV), and 3 more had a value in only one of the searches. Rearranged structures are only met by chance, and it met one over 0.1 eV below the usual search's lowest in 4 of those cases. In one its lowest site was 0.1 eV (3%) lower.", "Thicker or wider slabs of this sort weren't tried with an adatom."], "meanings": "An adsorption energy is from the clean slab and the free atom, and is negative where the atom binds. A barrier for hopping is the highest saddle on the lowest route that was found from the adatom's lowest site to a copy of it, less that site's energy. A structure counts as rearranged, and not as a site, if an atom of the slab has left its place, or if the adatom lies over 2 Å below where it would touch the slab from above (by covalent radii).", "doubts": ["Some of these results are doubtful; see the notes after them."], "energies_eV": {"barrier for hopping, in the easiest direction": {"r²SCAN+rVV10": 1.478, "rev-vdW-DF2": 1.435, "PBEsol": 1.694, "HSE06": 1.208}, "adsorption energy": {"r²SCAN+rVV10": -3.005, "rev-vdW-DF2": -3.081, "PBEsol": -3.489, "HSE06+D3(BJ)": -2.311}, "adsorption energy in the rearranged structure": {"r²SCAN+rVV10": -3.282}}, "not_found": ["r²SCAN+rVV10 has no barrier for hopping in any other direction, as it didn't converge on a saddle at the top of the path."], "agreement_between_methods": ["The barrier for hopping spans 0.486 eV among these 4 methods, or 33% of their mean size.", "The adsorption energy spans 1.178 eV among these 4 methods, or 40% of their mean size.", "They agree on the sign of each energy that more than one of them gives."], "routes_in_r²SCAN+rVV10": {"barrier for hopping, in the easiest direction": "The route runs along [010]. On the corrected potential the route has 2 moves, of 2.7 and 2.6 Å, and advances by (3.8, 0.0) Å."}, "sites_and_saddles_in_r²SCAN+rVV10": {"lowest site": {"nearest_neighbours_A": "2 O at 1.93, 1 O at 1.98, 1 O at 2.08, 2 Ti at 2.80, 2 Ti at 2.94", "height_over_the_clean_slab's_outermost_atom_A": 0.22, "most_displaced_atom_of_the_slab": "O, by 0.36 Å", "adatom's_Bader_charge_e": 1.41, "adatom's_Hirshfeld_moment_muB": 3.52, "cell's_moment_muB": 4.0, "highest_filled_and_lowest_empty_level_at_the_sampled_k_points_from_the_vacuum_eV": {"r²SCAN+rVV10": [-4.24, -4.05], "HSE06+D3(BJ)": [-4.04, -3.65]}, "atoms_around_the_adatom_A": "Cr 0.00 0.00 0.00; O 1.92 -0.01 -0.16; O -1.92 -0.01 -0.16; O 0.00 1.50 -1.30; O 0.00 -1.95 -0.73; Ti -1.99 -1.60 -1.15; Ti 1.99 -1.60 -1.15; Ti -1.97 1.28 -1.76; Ti 1.97 1.28 -1.76; O 1.92 -0.60 -2.61; O -1.92 -0.60 -2.61; O -1.90 3.06 -0.94; O 1.90 3.06 -0.94; Ti 0.00 3.59 -1.06"}, "saddle of the hop in the easiest direction": {"energy_over_the_lowest_site_eV": 1.478, "nearest_neighbours_A": "1 O at 2.01, 1 O at 2.16, 1 O at 2.26, 1 Ti at 2.70, 1 Ti at 2.80", "height_over_the_clean_slab's_outermost_atom_A": 0.79, "most_displaced_atom_of_the_slab": "O, by 0.28 Å", "adatom's_Bader_charge_e": 1.01, "adatom's_Hirshfeld_moment_muB": 4.34, "cell's_moment_muB": 4.0, "highest_filled_and_lowest_empty_level_at_the_sampled_k_points_from_the_vacuum_eV": {"HSE06+D3(BJ)": [-3.8, -3.58]}, "adatom's_rough_share_of_the_motion_along_the_path": 0.9, "atoms_around_the_adatom_A": "Cr 0.00 0.00 0.00; O -1.07 -1.52 -0.74; O -1.06 1.45 -1.20; O 0.76 0.08 -2.13; Ti -1.16 -0.31 -2.42; Ti 0.82 2.13 -1.63; O 2.55 -1.44 -0.76; O 2.67 1.58 -1.47; Ti 2.66 -0.26 -2.24; Ti -1.12 -3.08 -1.68; O -2.96 0.10 -2.19; O 0.82 3.71 -0.78; O 0.78 -3.55 -1.48; Ti -2.97 2.07 -1.59; O -1.16 -2.11 -3.19"}, "other site 1": {"energy_over_the_lowest_site_eV": 1.376, "nearest_neighbours_A": "1 O at 1.93, 1 O at 2.02, 1 Ti at 2.71", "height_over_the_clean_slab's_outermost_atom_A": 1.03, "most_displaced_atom_of_the_slab": "O, by 0.25 Å", "adatom's_Bader_charge_e": 0.97, "adatom's_Hirshfeld_moment_muB": 4.41, "cell's_moment_muB": 4.0, "atoms_around_the_adatom_A": "Cr 0.00 0.00 0.00; O -0.01 -1.72 -0.88; O -0.01 1.42 -1.43; Ti -0.01 -0.47 -2.67; O 1.83 -0.05 -2.36; O -1.84 -0.05 -2.36; Ti 1.90 1.95 -1.87; Ti -1.91 1.95 -1.87; Ti -0.01 -3.23 -1.88; O -0.01 -2.25 -3.40; O 1.93 3.53 -1.01; O -1.94 3.53 -1.01; O 3.75 -1.61 -1.02"}, "rearranged structure": {"energy_over_the_lowest_site_eV": -0.278, "place": "beneath the surface", "nearest_neighbours_A": "2 O at 1.94, 1 O at 1.95, 1 O at 1.96, 1 O at 2.62, 1 O at 2.68, 2 Ti at 2.81, 2 Ti at 2.92, 3 Ti at 3.02, 1 Ti at 3.29", "height_over_the_clean_slab's_outermost_atom_A": -3.29, "most_displaced_atom_of_the_slab": "Ti, by 0.17 Å", "adatom's_Bader_charge_e": 1.44, "adatom's_Hirshfeld_moment_muB": 3.26, "cell's_moment_muB": 4.0, "highest_filled_and_lowest_empty_level_at_the_sampled_k_points_from_the_vacuum_eV": {"r²SCAN+rVV10": [-4.78, -4.6]}, "atoms_around_the_adatom_A": "Cr 0.00 0.00 0.00; O 1.93 -0.24 -0.09; O -1.93 -0.24 -0.09; O 0.00 1.09 -1.62; O 0.00 -0.44 1.91; O 0.00 -2.40 -1.05; O 0.00 2.50 0.96; Ti -1.98 0.85 -1.81; Ti 1.98 0.85 -1.81; Ti -1.97 -0.78 2.01; Ti 1.97 -0.78 2.01; Ti 1.94 -2.07 -1.03; Ti -1.94 -2.07 -1.03; Ti 0.00 1.65 2.54; Ti 0.00 3.13 -1.02; O 1.91 -2.53 0.96; O -1.91 -2.53 0.96; O -1.90 -0.98 -2.53; O 1.90 -0.98 -2.53; O -1.88 2.67 -1.10; O 1.88 2.67 -1.10; O -1.87 1.07 2.72; O 1.87 1.07 2.72"}}, "clean_surface": {"band_edges_on_a_Γ_centred_2x2_mesh_from_the_vacuum_eV": {"r²SCAN+rVV10": [-7.74, -4.99], "HSE06+D3(BJ)": [-8.47, -4.58]}, "the_same_at_the_k_points_of_the_adatom's_runs,_which_can_miss_the_edges": {"r²SCAN+rVV10": [-7.77, -4.86], "HSE06+D3(BJ)": [-8.5, -4.44]}}, "free_atom": {"moment_muB": {"r²SCAN+rVV10": 6.0, "rev-vdW-DF2": 6.0, "PBEsol": 6.0, "HSE06+D3(BJ)": 6.0}}, "notes_on_the_results": {"doubts": ["The search met a structure in which the atom has gone beneath the surface, or displaced or reacted with its atoms, and which is 0.28 eV lower in r²SCAN+rVV10. So any barriers are those of a metastable adatom, and the barrier to that structure, which wasn't calculated, may be lower.", "In r²SCAN+rVV10 a path between sites that is lower than the hop leads down into a rearranged structure, on the corrected potential. It wasn't counted as a hop, so the atom may well sink or react before it hops, and no rates are given.", "At the lowest site the atom lies within the top layers, with six or more of their atoms around it, so it is no ordinary adatom.", "For the lowest site and saddle of the hop in the easiest direction, the program warned in HSE06+D3(BJ) that the gap may close between the k-points."]}, "run_times": ["r²SCAN+rVV10 relaxation of a clean slab (144 atoms): 575 s on 16 vCPUs (Intel Xeon).", "search for sites and paths on the learned potential PET-OMat-S v1.0.0 (145 atoms): 1,639 s on 16 vCPUs (Intel Xeon).", "r²SCAN+rVV10 single points that steer the search in the DFT code, 15 runs (145 atoms): 339 to 1,643 s each on 16 vCPUs (AMD EPYC, AMD EPYC 9755, Intel Xeon, Intel Xeon 6975P-C, Intel Xeon Platinum 8488C).", "search for sites and paths on the learned potential PET-OMat-S v1.0.0, corrected to the DFT points so far, 15 runs (145 atoms): 682 to 22,952 s each on 16 vCPUs (AMD EPYC, Intel Xeon).", "r²SCAN+rVV10 points that settle a minimum, and its search for lower states, in the DFT code, 3 runs (145 atoms): 1,035 to 2,973 s each on 16 vCPUs (AMD EPYC, Intel Xeon).", "r²SCAN+rVV10 points that settle a saddle, and its search for lower states, in the DFT code, 5 runs (145 atoms): 1,538 to 2,751 s each on 16 vCPUs (AMD EPYC, Intel Xeon).", "r²SCAN+rVV10 single points that steer the search in the DFT code, 7 runs (145 atoms): 16 to 29 s each on one H100.", "r²SCAN+rVV10 points that settle a saddle, and its search for lower states, in the DFT code, 4 runs (145 atoms): 87 to 160 s each on one H100.", "r²SCAN+rVV10 points that settle a minimum, and its search for lower states, in the DFT code, 11 runs (145 atoms): 61 to 126 s each on one H100.", "r²SCAN+rVV10 single point of a clean slab, with the search for lower states, in the DFT code (144 atoms): 631 s on 16 vCPUs (Intel Xeon).", "r²SCAN+rVV10 states of a free atom in the DFT code (1 atoms): 37 s on 8 vCPUs (AMD EPYC).", "r²SCAN+rVV10 single point of a clean slab, for its band edges, in the DFT code (144 atoms): 10 s on one H200.", "r²SCAN+rVV10 single points for the adatom's vibrations in the DFT code, 2 runs (145 atoms): 45 to 46 s each on one H100.", "rev-vdW-DF2 relaxation of a clean slab, 2 runs (144 atoms): 95 to 493 s each on 16 vCPUs (AMD EPYC 9755, Intel Xeon).", "rev-vdW-DF2 single point of a clean slab, with the search for lower states, in the DFT code (144 atoms): 409 s on 16 vCPUs (Intel Xeon).", "rev-vdW-DF2 states of a free atom in the DFT code (1 atoms): 26 s on 8 vCPUs (AMD EPYC).", "rev-vdW-DF2 points that settle a minimum, and its search for lower states, in the DFT code (145 atoms): 41 s on one H100.", "rev-vdW-DF2 points that settle a saddle, and its search for lower states, in the DFT code (145 atoms): 72 s on one H100.", "PBEsol relaxation of a clean slab, 2 runs (144 atoms): 51 to 389 s each on 16 vCPUs (AMD EPYC 9755).", "PBEsol single point of a clean slab, with the search for lower states, in the DFT code (144 atoms): 182 s on 16 vCPUs (Intel Xeon 6975P-C).", "PBEsol states of a free atom in the DFT code (1 atoms): 13 s on 8 vCPUs (AMD EPYC).", "PBEsol points that settle a minimum, and its search for lower states, in the DFT code (145 atoms): 41 s on one H100.", "PBEsol points that settle a saddle, and its search for lower states, in the DFT code (145 atoms): 72 s on one H100.", "HSE06+D3(BJ) single point of a clean slab, with the search for lower states, in the DFT code (144 atoms): 79 s on one H100.", "HSE06+D3(BJ) states of a free atom in the DFT code (1 atoms): 27 s on 8 vCPUs (AMD EPYC).", "HSE06+D3(BJ) single point of a clean slab, for its band edges, in the DFT code (144 atoms): 15 s on one H100.", "HSE06+D3(BJ) single points, with the search for lower states, in the DFT code (145 atoms): 199 s on one H100."]}